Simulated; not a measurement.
{"formula": "Li4Tb3SbS8", "space_group": "R-3m", "property": "band gap", "method": {"name": "HSE06, without phonons or spin–orbit coupling, but for the values that name the coupling", "program": "our DFT code", "known_error": "In our tests on six semiconductors with 4f electrons in the core, HSE06's gap was narrower than the measured one, mostly an edge of absorption, by 0.35 eV on average and by up to 0.6."}, "notes": ["Whether the gap is direct is left open, since the calculated cell is nearly 4 copies of a smaller one, whose bands it folds together.", "Real 4f levels can lie within the gap, and absorb light below it.", "The remaining notes are on the crystal's structure and ground state.", "Tb is calculated as trivalent, with its 4f electrons held in the core, so their moment and levels are left out. Its PAW file is pslibrary's, regenerated with an added f projector that was set by agreement with VASP.", "The ground state's values with spin–orbit coupling are our DFT code's without it, plus the changes that VASP finds in r²SCAN, since our DFT code can't add it with our PAW files that hold 4f electrons in the core."], "structure": {"cell": {"a": 7.845, "c": 18.529}, "sites": [["Li", "3a", 0, 0, 0], ["Li", "9e", 0.5, 0, 0], ["Tb", "9d", 0.5, 0, 0.5], ["Sb", "3b", 0, 0, 0.5], ["S", "6c", 0, 0, 0.2501], ["S", "18h", 0.1663, 0.8337, 0.5837]], "relaxed_in": "r²SCAN", "starting_structure": "a calculated one from the Alexandria database"}, "values": {"band_gap_eV": 2.25, "gap_type": null, "least_direct_gap_eV": null, "band_gap_with_spin_orbit_eV": 2.23}, "ground_state": {"method": "r²SCAN", "program": "our DFT code", "energy_above_hull_meV_per_atom": 14, "band_gap_eV": 1.86, "band_gap_with_spin_orbit_eV": 1.84, "magnetic_order_without_4f_moments": "none"}, "notes_on_the_results": {"notes": ["The gap with spin–orbit coupling is HSE06's, less the 0.02 eV that the coupling takes from the gap in VASP's r²SCAN on this structure. That is only an estimate. The coupling can't be added in our DFT code, since our PAW files with 4f electrons in the core are only scalar-relativistic."]}, "run_times": {"this_property": ["Our DFT code, HSE06 single point with band energies (16 atoms, 3×3×3 k-mesh, bands at 3 k-points): 93 s on 16 vCPUs (Intel Xeon)."]}}